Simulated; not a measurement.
{"step": "Pt(CH2)(CH3)(CO)2* → Pt(CH3)(CO)2* + CH2*", "face": "PtSi(011)", "about": "Part of a network of reactions for the thermal atomic layer deposition of PtSi on itself. The slab was cut from the crystal at rev-vdW-DF2's lattice (a = 5.657, b = 3.626, c = 5.967 Å), and is 8.2 Å thick, with its lowest 50% of atoms held and Si outermost. In rev-vdW-DF2 it had the lowest surface energy of 37 endings of 9 low-index faces that aren't polar, each in its smallest cell, at chemical potentials midway between those of the film's equilibria with its two neighbouring solids. In rev-vdW-DF2's tests of this slab with Cl, CO and an adatom, a finer k-mesh than the energies' moved an energy of adsorption by up to 0.02 eV (1.4%), and more held layers by 0.11 eV (9.7%), where the percentages are of those energies' mean size.", "method": "Plane-wave PAW DFT in our DFT code. rev-vdW-DF2 made the structures and vibrations, from starts that learned potentials proposed, and r²SCAN+rVV10, optB88-vdW and RPBE are single points on those structures. optB88-vdW is close kin to rev-vdW-DF2, so their agreement shows little, and RPBE has no dispersion, so it binds large fragments too weakly. A star marks what is adsorbed. Each fragment is alone in its cell on a clean face, where a film that grows is crowded and rough. Energies are electronic, with no zero-point energy unless they say so. The slab is Pt48Si48, with its lowest 48 atoms held, in a cell of 1.58 nm² by 27.5 Å, with a dipole correction. Its k-mesh is 2×2 shifted for structures and 2×2 shifted for energies, which are extrapolated from a Gaussian smearing of 0.2 eV. Each energy had a search for lower electronic states. rev-vdW-DF2's also tested for a magnet, and the other methods have spin only where it found one. Wavenumbers are with the slab held still, so by the reduced mass the stretch of a bond to one of its atoms is too low, by up to about half where that atom is much the lighter. Reactants and products are each at their lowest found, and apart, from runs that aren't among those timed here. Atoms count as bonded within 1.22 times the sum of their covalent radii plus 0.1 Å, and hollows of different stacking aren't told apart.", "search": "The learned potential PET-MAD began 18 scans and 40 guesses with the bonds half made, and refined the lowest, which it also tried at 24 other places. Another learned potential climbed from 32 copies of the lowest tops. DFT tried 3 of the lowest paths, and a lower one may exist. Moves between sites and conformers are taken to be faster than the step. One calculator jumped between all these structures, which is the likely cause of any warning on its trajectory's energy.", "known_errors": ["Against 15 barriers of small molecules on Ru, Rh, Ir and NiAl, derived from measurements (three are those of functionals that match molecular beams, one of them RPBE), the mean absolute error was 0.41 eV (46% of the mean size) in rev-vdW-DF2, 0.50 (55%) in r²SCAN+rVV10, 0.35 (39%) in optB88-vdW and 0.16 (18%) in RPBE. On average rev-vdW-DF2 put the 7 from the gas 0.56 eV (77%) too low, the 5 splittings on the surface 0.29 eV (31%) too low and the 3 recombinations 0.28 eV (22%) too high. In rev-vdW-DF2, 29 differences between them of over 0.2 eV (0.87 on average) were 58% off, and 86% had the right sign. So rev-vdW-DF2 missed our pass mark (0.2 eV and 25%, with differences under 50% off and 85% right in sign). RPBE met it. Trends between faces are barely tested. No measured case had a halogen, a precursor or a large ligand, or was on Mo or a silicide.", "In all 26 whole reactions that were checked against tabulated enthalpies (of metal halides, carbonyls and RuO₄), all four methods put the way from the gaseous precursor to the film too far uphill, by a mean 1.6 to 1.9 eV a molecule (47% to 57% of the mean size). Their spread doesn't show this error, and how it's shared among the steps is unknown.", "A random 162 steps were searched again on PET-MAD alone, about three times as hard and from another seed. In rev-vdW-DF2 its top was over 0.1 eV lower (about 14% of a typical barrier) in 24, and that much higher in 11. Only 10 of the lower ones were converged saddles that lead to the products, and those were at most 0.5 eV lower.", "As a test of the program alone, VASP made r²SCAN+rVV10 single points on the same structures for 1099 steps of smaller fragments without spin. Its barriers differed from our DFT code's by a mean 0.004 eV (0.6% of their mean size), and by at most 0.03."], "outcome": "The top is a saddle that was converged on DFT's forces, with a negative curvature along its mode. DFT relaxations from its two sides gave the structures before and after it. Those could stop at 0.05 eV/Å, so either may be a shelf and no true minimum.", "top_above_the_reactants_eV": {"rev-vdW-DF2": 0.68, "r²SCAN+rVV10": 0.69, "optB88-vdW": 0.61, "RPBE": 0.45, "range": "0.24 eV, 40% of their mean size (0.08 eV without RPBE)"}, "reaction_energy_eV": {"rev-vdW-DF2": 0.31, "r²SCAN+rVV10": 0.32, "optB88-vdW": 0.34, "RPBE": 0.23, "range": "0.11 eV, 37% of their mean size (0.03 eV without RPBE)", "signs": "agree"}, "rates": {"about": "By transition-state theory, at kT/h over the highest in free energy of the top and the two sides, with no tunnelling, diffusion or count of equivalent paths. Where two fragments meet, a constant is per site, and is to be multiplied by both coverages. The adsorbate's atoms vibrate harmonically on a rigid slab, with imaginary modes and those under 50 cm⁻¹ raised to that, which understates the entropy of what is loosely bound.", "°C": [200, 300, 400], "forward": {"rev-vdW-DF2_zero_point_change_to_the_top_eV": -0.05, "rev-vdW-DF2_prefactor_over_the_top_at_300_°C_per_s": "1.3e+13", "log10_rate_constant_per_s": {"rev-vdW-DF2": [6.4, 7.6, 8.5], "r²SCAN+rVV10": [6.2, 7.5, 8.4], "optB88-vdW": [7.1, 8.2, 9.0], "RPBE": [8.8, 9.6, 10.2], "range": [2.6, 2.1, 1.8], "range_without_RPBE": [0.9, 0.7, 0.6]}}, "backward": {"rev-vdW-DF2_zero_point_change_to_the_top_eV": -0.04, "rev-vdW-DF2_prefactor_over_the_top_at_300_°C_per_s": "8.7e+12", "log10_rate_constant_per_s": {"rev-vdW-DF2": [9.4, 10.0, 10.5], "r²SCAN+rVV10": [9.4, 10.0, 10.5], "optB88-vdW": [10.3, 10.8, 11.2], "RPBE": [10.9, 11.3, 11.6], "range": [1.5, 1.3, 1.1], "range_without_RPBE": [0.9, 0.8, 0.7]}}}, "in_rev-vdW-DF2": {"apart": {"Pt(CH2)(CH3)(CO)2*": "Pt to 1 Pt and 1 Si; C to 1 Si", "Pt(CH3)(CO)2*": "Pt to 1 Pt and 2 Si", "CH2*": "C to 1 Pt and 1 Si"}, "along_the_path": {"before": {"eV_against_the_top_on_the_structures_mesh": -0.27, "parting_Pt1–C2_Å": 2.33, "bonded": "Pt to 1 Si; C to 1 Si"}, "top": {"eV_against_the_top_on_the_structures_mesh": 0.0, "parting_Pt1–C2_Å": 3.37, "bonded": "Pt to 1 Si; C to 1 Si"}, "after": {"eV_against_the_top_on_the_structures_mesh": -0.29, "parting_Pt1–C2_Å": 4.21, "bonded": "Pt to 1 Si; C to 1 Pt and 1 Si"}}, "at_the_top": {"bonds_to_the_slab_Å": {"Pt1–Si(s)": [2.43], "C2–Si(s)": [1.78]}, "own_bonds_Å": {"Pt1–C5": 2.17, "Pt1–C9": 1.91, "C9–O10": 1.15, "Pt1–C11": 1.9, "C11–O12": 1.15}, "bader_charge_e": -0.96, "bader_charges_e": {"Pt1": 0.15, "C2": -0.94, "C5": -0.15, "C9": 1.02, "O10": -1.09, "C11": 1.01, "O12": -1.1}, "work_function_eV": {"clean": 5.07, "with_it": 4.8}, "largest_move_of_a_slab_atom_Å": 0.09, "wavenumbers_cm-1": "106i 23 27 38 60 71 84 98 107 129 141 143 372 414 426 451 455 469 515 534 662 674 675 750 799 1166 1317 1415 1420 2015 2062 2968 3028 3057 3077 3128", "structure_Å": "Pt1 0.00 0.00 2.23; C2 -0.10 -3.31 1.59; H3 0.91 -3.48 1.97; H4 -0.92 -3.62 2.24; C5 -0.75 -0.86 4.08; H6 -1.80 -1.15 3.91; H7 -0.69 -0.11 4.87; H8 -0.16 -1.74 4.35; C9 1.71 -0.79 2.53; O10 2.75 -1.21 2.78; C11 -1.44 1.23 2.33; O12 -2.26 2.01 2.53; Si(s) 0.75 0.63 0.01; Si(s) -0.42 -2.69 -0.05"}}, "run_times": ["a search for a fragment's poses with the learned potential PET-MAD (108 atoms): 695 s on 16 vCPUs (AMD EPYC).", "a search for a step's saddles with the learned potential PET-MAD (108 atoms): 1,472 s on 16 vCPUs (Intel Xeon).", "rev-vdW-DF2 search for a saddle and its ends in our DFT code, with the learned potential PET-MAD choosing the steps, 2 runs (108 atoms): 1,323 to 1,598 s each on 16 vCPUs (AMD EPYC, Intel Xeon).", "rev-vdW-DF2 relaxation of a slab in our DFT code (96 atoms): 43 s on 16 vCPUs (AMD EPYC).", "rev-vdW-DF2 single point on a slab in our DFT code, with a search for lower electronic states, 3 runs (96 to 108 atoms): 36 to 480 s each on 16 vCPUs (AMD EPYC, Intel Xeon).", "r²SCAN+rVV10 single point on a slab in our DFT code, with a search for lower electronic states, 2 runs (96 to 108 atoms): 139 to 247 s each on 16 vCPUs (AMD EPYC).", "optB88-vdW single point on a slab in our DFT code, with a search for lower electronic states, 2 runs (96 to 108 atoms): 39 to 56 s each on 16 vCPUs (AMD EPYC).", "RPBE single point on a slab in our DFT code, with a search for lower electronic states, 2 runs (96 to 108 atoms): 25 to 114 s each on 16 vCPUs (AMD EPYC, Intel Xeon).", "searches for saddles and their ends with a learned potential, and not DFT (108 atoms): 12 s on one shared H100.", "rev-vdW-DF2 force constants of an adsorbate by finite differences in our DFT code, 2 runs (108 atoms): 815 to 819 s each on 16 vCPUs (AMD EPYC)."]}